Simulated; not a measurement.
{"material": "GaSe on HfNCl", "family": "stacked monolayers of unlike semiconductors", "design": {"first": "HfNCl", "second": "GaSe"}, "what": "The band offsets of one monolayer on another. The barrier for an electron is the second sheet's conduction edge less the first's, and for a hole the first's valence edge less the second's. Where a sheet's two faces are of different elements, the one named last faces the other sheet. A polar sheet's free structure may be given either way up. No sheet's stability was tested. Structures are Cartesian, in Å.", "method": "Each free sheet is relaxed in r²SCAN+rVV10 within its structure type, after a rough relaxation in PBEsol. Its band edges against the vacuum are HSE06's, with r²SCAN's shift by spin–orbit coupling. A slightly strained common cell, relaxed in r²SCAN+rVV10, adds the dipole that joining makes. It stands for a twisted or incommensurate stack, on which the spacing and binding depend. The sheets' mixing of states and screening of each other are left out, as are excitons, and an alloy is one ordered cell. All is in VASP, without spin polarisation.", "check_against_measurements": {"summary": "No barrier for electrons was scored against a measurement in this family. Five between dichalcogenides of Mo, W or Pt were missed by 0.07 eV on average (Baranowski 2017, Li 2021, Catanzaro 2023, Zhao 2024, Zhang 2025). The one that was found for another sheet, from MoS₂ into BN, is converted from two measurements for holes that disagree (Xing 2020, Huberich 2026), and the calculation is 1.3 eV under their mean. The barrier for holes failed its check, mostly through doubtful measurements that it missed by up to 2.8 eV, as from WSe₂ into SnS₂ (Zribi 2019). It was 0.4 to 0.5 eV too small into BN from three dichalcogenides (Ulstrup 2019, Sushko 2020, Magorrian 2022), and 0.4 too large from MoSe₂ into PbI₂ (Xiao 2020). From WS₂ into GaS it is 0.97 eV, against 0.58 for stoichiometric GaS and 0.92 for a sulphur-poor film (Lu 2021). The least change below is a guess from those misses. No binding energy was checked.", "properties": {"barrier for electrons": {"bar": "unchecked", "least_change_taken_as_resolved": "0.6 eV"}}, "failed": {"barrier for holes": "an error in a change of 1.12 eV, against a bar of 0.35 and 1.07 for predicting no change, mostly through three doubtful measurements among nine"}}, "first": {"name": "HfNCl", "formula": "HfNCl", "structure_type": "like β-ZrNCl", "edges_against_the_facing_vacuum_eV": {"r2SCAN": {"valence": -6.909, "conduction": -4.247}, "HSE06": {"valence": -7.413, "conduction": -4.01}, "HSE06_with_spin_orbit_shift": {"valence": -7.421, "conduction": -4.048}}, "edges_in_this_cell's_zone": ["0.06 Å⁻¹ from Γ", "K"], "gap_eV": 3.373, "least_direct_gap_eV": 3.602, "vacuum_rise_from_far_to_facing_side_eV": -0.0, "before_relaxing": {"symbols": ["Cl", "Hf", "N", "N", "Hf", "Cl"], "cell": [[3.62, 0.0, 0.0], [-1.81, 3.135012, 0.0], [0.0, 0.0, 20.081532]], "positions": [[1.81, 1.045004, 7.0], [0.0, 0.0, 8.740766], [-0.0, 2.090008, 9.190766], [0.0, 0.0, 10.890766], [-0.0, 2.090008, 11.340766], [1.81, 1.045004, 13.081532]]}, "relaxed": {"symbols": ["Cl", "Hf", "N", "N", "Hf", "Cl"], "cell": [[3.563949, 0.0, 0.0], [-1.781974, 3.08647, 0.0], [0.0, 0.0, 20.210818]], "positions": [[1.781974, 1.028823, 7.0], [0.0, -0.0, 8.801975], [0.0, 2.057647, 9.250031], [0.0, -0.0, 10.960787], [0.0, 2.057647, 11.408844], [1.781974, 1.028823, 13.210818]]}}, "second": {"name": "GaSe", "formula": "GaSe", "structure_type": "like GaSe, with pairs of bonded cations", "edges_against_the_facing_vacuum_eV": {"r2SCAN": {"valence": -6.069, "conduction": -3.491}, "HSE06": {"valence": -6.356, "conduction": -3.353}, "HSE06_with_spin_orbit_shift": {"valence": -6.333, "conduction": -3.35}}, "edges_in_this_cell's_zone": ["0.28 Å⁻¹ from Γ", "Γ"], "gap_eV": 2.983, "least_direct_gap_eV": 3.05, "vacuum_rise_from_far_to_facing_side_eV": 0.0, "before_relaxing": {"symbols": ["Se", "Ga", "Ga", "Se"], "cell": [[3.7268, 0.0, 0.0], [-1.8634, 3.227503, 0.0], [0.0, 0.0, 18.655148]], "positions": [[0.0, 2.151669, 7.0], [0.0, 0.0, 8.107574], [0.0, 0.0, 10.547574], [0.0, 2.151669, 11.655148]]}, "relaxed": {"symbols": ["Se", "Ga", "Ga", "Se"], "cell": [[3.751026, 0.0, 0.0], [-1.875513, 3.248484, 0.0], [0.0, 0.0, 18.760122]], "positions": [[-0.0, 2.165656, 7.0], [-0.0, 0.0, 8.164081], [-0.0, 0.0, 10.596041], [-0.0, 2.165656, 11.760122]]}}, "alignment": "type II, with electrons in HfNCl and holes in GaSe, 2.23 eV apart", "barriers_from_first_into_second_eV": {"electron": 0.755, "hole": -1.144}, "stack": {"principal_strains": [[0.0266, 0.0266], [-0.0246, -0.0246]], "spacing_A": 3.525, "rigid_binding_meV_per_A2": 12.35, "rise_of_second_sheet_by_the_dipole_eV": 0.056, "before_relaxing": {"symbols": ["Cl", "Hf", "N", "N", "Hf", "Cl", "Cl", "Hf", "N", "N", "Hf", "Cl", "Cl", "Hf", "N", "N", "Hf", "Cl", "Cl", "Hf", "N", "N", "Hf", "Cl", "Cl", "Hf", "N", "N", "Hf", "Cl", "Cl", "Hf", "N", "N", "Hf", "Cl", "Cl", "Hf", "N", "N", "Hf", "Cl", "Se", "Ga", "Ga", "Se", "Se", "Ga", "Ga", "Se", "Se", "Ga", "Ga", "Se", "Se", "Ga", "Ga", "Se", "Se", "Ga", "Ga", "Se", "Se", "Ga", "Ga", "Se", "Se", "Ga", "Ga", "Se"], "cell": [[9.679966, 0.0, 0.0], [-4.839984, 8.383097, 0.0], [0.0, 0.0, 28.24694]], "positions": [[4.839983, 2.794365, 7.0], [6.222835, 1.197585, 8.801975], [4.148557, 0.79839, 9.250031], [6.222835, 1.197585, 10.960787], [4.148557, 0.79839, 11.408844], [4.839983, 2.794365, 13.210818], [4.148557, 6.387121, 7.0], [5.531409, 4.790341, 8.801975], [3.45713, 4.391146, 9.250031], [5.531409, 4.790341, 10.960787], [3.45713, 4.391146, 11.408844], [4.148557, 6.387121, 13.210818], [1.382852, 3.99195, 7.0], [2.765704, 2.395171, 8.801975], [0.691426, 1.995975, 9.250031], [2.765704, 2.395171, 10.960787], [0.691426, 1.995975, 11.408844], [1.382852, 3.99195, 13.210818], [8.297114, 1.59678, 7.0], [0.0, 0.0, 8.801975], [2.765703, 7.983901, 9.250031], [0.0, 0.0, 10.960787], [2.765703, 7.983901, 11.408844], [8.297114, 1.59678, 13.210818], [0.691426, 7.584706, 7.0], [2.074278, 5.987926, 8.801975], [-1e-06, 5.588731, 9.250031], [2.074278, 5.987926, 10.960787], [-1e-06, 5.588731, 11.408844], [0.691426, 7.584706, 13.210818], [-2.074279, 5.189536, 7.0], [-0.691427, 3.592756, 8.801975], [6.914261, 3.19356, 9.250031], [-0.691427, 3.592756, 10.960787], [6.914261, 3.19356, 11.408844], [-2.074279, 5.189536, 13.210818], [2.074279, 0.399194, 7.0], [-1.382853, 7.185512, 8.801975], [-3.457132, 6.786316, 9.250031], [-1.382853, 7.185512, 10.960787], [-3.457132, 6.786316, 11.408844], [2.074279, 0.399194, 13.210818], [2.384278, 5.359536, 21.24694], [1.692851, 7.355512, 20.082859], [1.692851, 7.355512, 17.650899], [2.384278, 5.359536, 16.486818], [5.149983, 2.964366, 21.24694], [4.458556, 4.960341, 20.082859], [4.458556, 4.960341, 17.650899], [5.149983, 2.964366, 16.486818], [7.915688, 0.569195, 21.24694], [7.224261, 2.565171, 20.082859], [7.224261, 2.565171, 17.650899], [7.915688, 0.569195, 16.486818], [-1.072853, 4.161951, 21.24694], [-1.764279, 6.157926, 20.082859], [-1.764279, 6.157926, 17.650899], [-1.072853, 4.161951, 16.486818], [1.692852, 1.76678, 21.24694], [1.001426, 3.762756, 20.082859], [1.001426, 3.762756, 17.650899], [1.692852, 1.76678, 16.486818], [-0.381427, 7.754707, 21.24694], [3.767131, 1.367585, 20.082859], [3.767131, 1.367585, 17.650899], [-0.381427, 7.754707, 16.486818], [5.841408, 6.557121, 21.24694], [0.31, 0.17, 20.082859], [0.31, 0.17, 17.650899], [5.841408, 6.557121, 16.486818]]}, "relaxed": {"symbols": ["Cl", "Hf", "N", "N", "Hf", "Cl", "Cl", "Hf", "N", "N", "Hf", "Cl", "Cl", "Hf", "N", "N", "Hf", "Cl", "Cl", "Hf", "N", "N", "Hf", "Cl", "Cl", "Hf", "N", "N", "Hf", "Cl", "Cl", "Hf", "N", "N", "Hf", "Cl", "Cl", "Hf", "N", "N", "Hf", "Cl", "Se", "Ga", "Ga", "Se", "Se", "Ga", "Ga", "Se", "Se", "Ga", "Ga", "Se", "Se", "Ga", "Ga", "Se", "Se", "Ga", "Ga", "Se", "Se", "Ga", "Ga", "Se", "Se", "Ga", "Ga", "Se"], "cell": [[9.679966, 0.0, 0.0], [-4.839984, 8.383097, 0.0], [0.0, 0.0, 28.437887]], "positions": [[4.840006, 2.794315, 7.001368], [6.223139, 1.197503, 8.769548], [4.147996, 0.797985, 9.190359], [6.222975, 1.196824, 10.888347], [4.148277, 0.798827, 11.30767], [4.836183, 2.791981, 13.062287], [4.148667, 6.386192, 7.000028], [5.531233, 4.79075, 8.769732], [3.457036, 4.391533, 9.190303], [5.531973, 4.790845, 10.888846], [3.457288, 4.390831, 11.308445], [4.147154, 6.385338, 13.084056], [1.3831, 3.990823, 7.000668], [2.765286, 2.395009, 8.769572], [0.690512, 1.996, 9.190575], [2.764032, 2.395557, 10.888548], [0.690694, 1.996678, 11.309482], [1.381861, 3.988745, 13.085247], [8.296196, 1.596992, 7.0], [5.8e-05, -9.3e-05, 8.770391], [2.7658, 7.983246, 9.190549], [-3.9e-05, -0.000127, 10.889969], [2.765072, 7.982971, 11.309095], [8.297689, 1.604231, 13.076136], [0.692141, 7.585455, 7.000672], [2.074199, 5.988046, 8.769297], [0.0001, 5.588784, 9.189672], [2.073926, 5.986539, 10.889044], [0.000297, 5.588685, 11.308816], [0.699991, 7.585577, 13.076273], [-2.075349, 5.189734, 7.000682], [-0.691077, 3.592846, 8.769259], [6.914984, 3.193286, 9.190374], [-0.691379, 3.594578, 10.888916], [6.914449, 3.193306, 11.307593], [-2.078947, 5.19279, 13.081743], [2.074937, 0.399718, 7.000047], [-1.383088, 7.185171, 8.769559], [-3.456748, 6.786687, 9.190755], [-1.381582, 7.18508, 10.889438], [-3.456379, 6.786205, 11.310391], [2.077129, 0.395281, 13.081628], [2.384327, 5.359748, 21.43788], [1.692221, 7.354872, 20.23192], [1.692362, 7.354668, 17.807568], [2.385428, 5.361868, 16.598677], [5.149693, 2.96342, 21.435293], [4.459229, 4.959507, 20.236395], [4.459146, 4.961532, 17.811443], [5.152886, 2.964921, 16.616756], [7.914503, 0.56959, 21.435103], [7.225295, 2.569405, 20.234492], [7.227764, 2.570008, 17.811241], [7.91061, 0.566569, 16.604478], [-1.071513, 4.162025, 21.437], [-1.765493, 6.159624, 20.234974], [-1.767164, 6.159358, 17.809202], [-1.069637, 4.160334, 16.600984], [1.69228, 1.766443, 21.433727], [1.005573, 3.765079, 20.229319], [1.006386, 3.765487, 17.804772], [1.692702, 1.768713, 16.601814], [-0.381118, 7.75466, 21.43775], [3.767861, 1.363631, 20.231923], [3.767233, 1.362221, 17.808706], [-0.385671, 7.754111, 16.604221], [5.84151, 6.557424, 21.437887], [0.305345, 0.1684, 20.229763], [0.304782, 0.167628, 17.803622], [5.84306, 6.555851, 16.59803]]}}, "run_times": ["r²SCAN+rVV10 relaxation of a free sheet in VASP, on 9×9 k-points, 2 runs (4 to 6 atoms): 320 to 499 s each on 16 vCPUs (AMD EPYC).", "r²SCAN and HSE06 bands of a free sheet in VASP, on 18×18 k-points (6 atoms): 1,221 s on 16 vCPUs (AMD EPYC).", "r²SCAN bands of a free sheet with spin–orbit coupling in VASP, on 36×36 k-points (6 atoms): 380 s on 16 vCPUs (AMD EPYC).", "r²SCAN and HSE06 bands of a free sheet in VASP, on 12×12 k-points (4 atoms): 232 s on 16 vCPUs (AMD EPYC).", "r²SCAN bands of a free sheet with spin–orbit coupling in VASP, on 24×24 k-points (4 atoms): 278 s on 16 vCPUs (AMD EPYC).", "r²SCAN+rVV10 search for the stack's spacing in VASP, on 3×3 k-points (70 atoms): 2,613 s on 16 vCPUs (Intel Xeon).", "r²SCAN+rVV10 relaxation of the stack in VASP, on 3×3 k-points (70 atoms): 2,872 s on 16 vCPUs (AMD EPYC).", "r²SCAN+rVV10 energy and dipole of the stack in VASP, on 3×3 k-points (70 atoms): 1,588 s on 16 vCPUs (AMD EPYC).", "r²SCAN+rVV10 energy and dipole of the stack's lower sheet in VASP, on 3×3 k-points (42 atoms): 897 s on 16 vCPUs (AMD EPYC).", "r²SCAN+rVV10 energy and dipole of the stack's upper sheet in VASP, on 3×3 k-points (28 atoms): 431 s on 16 vCPUs (AMD EPYC)."]}